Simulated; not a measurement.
{"formula": "NaSr3BiO6", "space_group": "R-3c", "property": "large polarons", "method": {"name": "r²SCAN, by Fröhlich's model and Feynman's solution of it, from the band masses, the Born charges and the vibrations at Γ", "program": "dft", "known_error": "In our tests on six simple semiconductors and halides, the electrons' coupling lay within 20% of the value that follows from measurements in five (listed by Devreese, arXiv:cond-mat/0004497) and was half of it in CuCl (whose measured phonon we took from memory), and holes, edges of d or f bands and compounds of Pb, Bi or Po weren't tested."}, "notes": ["Spin–orbit coupling is left out. Where an edge is made of the levels of Bi, other than s levels, it can change that carrier's mass severalfold, and the other values change with the mass.", "Masses are in electron masses, at the polar phonons' energy from each band edge, and α is the Fröhlich coupling. The model leaves out short-range forces, which can trap a carrier whatever its α.", "Here k is in the reciprocal vectors of the cell that is given.", "The remaining notes are on the crystal's structure and ground state.", "The gap in r²SCAN is typically 20 to 30% too narrow, by our tests."], "structure": {"cell": {"a": 9.955, "c": 11.739}, "sites": [["Na", "6a", 0, 0, 0.25], ["Sr", "18e", 0.3501, 0, 0.25], ["Bi", "6b", 0, 0, 0], ["O", "36f", 0.0297, 0.1868, 0.397]], "relaxed_in": "r²SCAN", "starting_structure": "a calculated one from the Materials Project"}, "values": {"electron_frohlich_coupling": 2.25, "electron_polaron_binding_meV": 123, "electron_polaron_mass_m_e": 0.79, "hole_frohlich_coupling": 5.18, "hole_polaron_binding_meV": 296, "hole_polaron_mass_m_e": 14, "mean_longitudinal_polar_phonon_meV": 53}, "ground_state": {"method": "r²SCAN", "program": "dft", "energy_above_hull_meV_per_atom": 0, "magnetic_order": "none"}, "notes_on_the_results": {"notes": ["ε∞ is 3.69 and ε₀ is 13.3, and 1/ε∞ − 1/ε₀, as a mean over directions, is 0.195. The longitudinal polar modes that screen most lie between 26 and 74 meV.", "Electrons, at Γ: the conductivity mass is 0.51, and α uses ⟨√m⟩² = 0.49. Summed over the polar modes, α is 2.25, and with a mean phonon of 53 meV the length √(ħ/2mω) is 12.1 Å. The polaron is bound by 123 meV, and its mass is 0.79.", "Holes, at the zone-boundary point k = (0.5, 0.5, 0): the conductivity mass is 3.1, and α uses ⟨√m⟩² = 2.6. Summed over the polar modes, α is 5.18, and with a mean phonon of 53 meV the length √(ħ/2mω) is 5.3 Å. The polaron is bound by 296 meV, and its mass is 14. So heavy a carrier, with so short a length, may really be a small polaron, which this model doesn't describe. Another valley at a point near k = (0, 0, 1.38), 0.05 eV further from the gap, is left out.", "Each band within 0.12 eV of an edge is calculated out to 0.4 Å⁻¹ from it, and interpolated smoothly between the calculated directions. The conductivity mass is from the carriers' mean squared speed in those bands, by Boltzmann's weights. Their kT is set to two fifths of the phonons' energy, so that a parabolic band's current would be carried at that energy.", "For the coupling and the range of masses, a band is taken as a parabola in each direction, which understates α and the polaron's mass where it flattens further out. Where it doesn't reach the phonons' energy, the parabola is fitted where it comes nearest to that, and is rough. In the coupling, a split-off band counts by its Boltzmann factor at 300 K, or is left out if it's over 0.04 eV away and flat in some direction. A polaron's mass is the conductivity mass times the factor that Feynman's whole solution gives for the ellipsoid that best fits its band."]}, "run_times": {"this_property": ["r²SCAN DFPT Γ-point phonons, permittivity and Born charges with their ground state (22 atoms, 54 k-points, further k-points of its own for the field's response): 1.7 min on 16 vCPUs (Intel Xeon).", "r²SCAN single point with band energies, 2 runs (22 atoms, 32 k-points): 22 s (bands at 56 k-points) and 23 s (bands at 105 k-points) on 16 vCPUs (Intel Xeon).", "r²SCAN single point with band energies, 3 runs (22 atoms, 32 k-points): from 12 s to 22 s (both of those: bands at 6 k-points) on 4 vCPUs (Intel Xeon), summing to 54 s.", "Together these used 43 vCPU-minutes."]}}